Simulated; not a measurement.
{"formula": "HfPdSi", "space_group": "Pnma", "property": "Seebeck coefficient against doping and temperature", "of": {"carriers": "electrons"}, "method": {"name": "Boltzmann equation at a constant relaxation time, on HSE06's bands with spin–orbit coupling, as our own script fitted them to its levels and r²SCAN's", "program": "The DFT code and BoltzTraP2 26.3.1", "known_error": "In our tests on five undoped semimetals at 300 K, it had the wrong sign in two, and missed the measured coefficients by 8 to 79 μV/K, while it gave another, Fe₂VAl, a false gap of about 1 eV. In later tests with the DFT code on ScAs and WSi₂, whose bands overlap by over 1 eV, it had the right signs, and missed their small coefficients by up to 7 μV/K. Our only test on a doped crystal whose bands overlap by over 0.1 eV in r²SCAN was Cu₃SbSe₄, which is really a semiconductor, and there it missed measured coefficients by up to 370 μV/K."}, "notes": ["BoltzTraP2 interpolated the bands from 667 k-points that symmetry leaves distinct, and misses further points near the edges by about 3 meV.", "Each mass is that of one parabolic band with as many electrons and the same conductivity or Seebeck coefficient. Those are of the electrons alone, and count the undoped crystal's own among them.", "The values without an axis are for grains of all orientations side by side.", "While one sign of carrier conducts, the coefficient depends on how the relaxation time changes with energy, and not on its length. The second set of values has scattering in proportion to the density of states, which in doped crystals missed measurements by more, nearly always falling short, and sometimes had the wrong sign. Among undoped semimetals it had the measured sign in CoSi, NbP, NbAs, TaAs and ScAs, but on r²SCAN's bands not in Fe₂VAl.", "Doping only moves the Fermi level in the static crystal's bands, which is crude at 10²¹ per cm³. Phonon drag and polarons are left out, and whether the crystal can be so doped or so heated isn't calculated."], "caution": "Some of these results are doubtful; see the notes after them.", "structure": {"cell": {"a": 6.572, "b": 3.869, "c": 7.563}, "sites": [["Hf", "4c", 0.0274, 0.25, 0.1792], ["Pd", "4c", 0.1425, 0.25, 0.5621], ["Si", "4c", 0.2587, 0.25, 0.876]], "relaxed_in": "r²SCAN", "starting_structure": "a measured one from the Crystallography Open Database"}, "values": {"net_doping_per_cm3": [1e+18, 1e+19, 1e+20, 1e+21], "seebeck_coefficient_microvolt_per_K": {"300 K": [2, 1, -16, -19], "600 K": [-2, -3, -21, -45], "900 K": [-7, -8, -22, -66]}, "seebeck_coefficient_with_scattering_by_density_of_states_microvolt_per_K": {"300 K": [-12, -12, -15, 12], "600 K": [-27, -27, -25, 20], "900 K": [-32, -31, -28, 16]}, "seebeck_coefficient_by_axis_microvolt_per_K": {"a": {"300 K": [22, 21, 11, -34], "600 K": [38, 37, 22, -65], "900 K": [36, 35, 20, -80]}, "b": {"300 K": [-16, -17, -25, -13], "600 K": [-28, -30, -39, -31], "900 K": [-30, -31, -40, -47]}, "c": {"300 K": [13, 10, -32, -17], "600 K": [1, -3, -34, -51], "900 K": [-14, -16, -35, -84]}}, "conductivity_over_relaxation_time_1e18_per_ohm_m_s": {"300 K": [23, 23, 24, 64], "600 K": [27, 28, 28, 61], "900 K": [33, 33, 34, 58]}, "conductivity_over_relaxation_time_by_axis_1e18_per_ohm_m_s": {"a": {"300 K": [23, 22, 21, 44], "600 K": [25, 25, 23, 42], "900 K": [29, 29, 28, 40]}, "b": {"300 K": [34, 34, 38, 90], "600 K": [38, 39, 42, 86], "900 K": [45, 45, 47, 80]}, "c": {"300 K": [14, 14, 15, 57], "600 K": [19, 19, 20, 55], "900 K": [26, 26, 27, 53]}}, "undoped_seebeck_coefficient_microvolt_per_K": {"300 K": 2, "600 K": -1, "900 K": -7}, "undoped_seebeck_coefficient_with_scattering_by_density_of_states_microvolt_per_K": {"300 K": -12, "600 K": -27, "900 K": -32}, "undoped_seebeck_coefficient_by_axis_microvolt_per_K": {"a": {"300 K": 22, "600 K": 38, "900 K": 37}, "b": {"300 K": -16, "600 K": -28, "900 K": -30}, "c": {"300 K": 14, "600 K": 1, "900 K": -14}}, "undoped_conductivity_over_relaxation_time_1e18_per_ohm_m_s": {"300 K": 23, "600 K": 27, "900 K": 33}, "undoped_conductivity_over_relaxation_time_by_axis_1e18_per_ohm_m_s": {"a": {"300 K": 23, "600 K": 25, "900 K": 29}, "b": {"300 K": 34, "600 K": 38, "900 K": 45}, "c": {"300 K": 14, "600 K": 19, "900 K": 26}}, "undoped_carriers_of_each_sign_per_cm3": {"300 K": 9.9e+19, "600 K": 1.4e+20, "900 K": 2.2e+20}, "fermi_level_above_the_conduction_band_bottom_eV": {"300 K": [0.15, 0.16, 0.2, 0.47], "600 K": [0.16, 0.17, 0.2, 0.45], "900 K": [0.18, 0.18, 0.21, 0.41]}, "conductivity_mass_in_electron_masses": {"300 K": [0.23, 0.24, 0.26, 0.44], "600 K": [0.26, 0.27, 0.28, 0.47], "900 K": [0.32, 0.32, 0.33, 0.51]}, "seebeck_mass_in_electron_masses": {"300 K": [0.47, 0.48, 0.57, 0.64], "600 K": [0.56, 0.56, 0.6, 0.79], "900 K": [0.64, 0.64, 0.66, 0.89]}, "highest_power_factor_over_relaxation_time_1e10_W_per_m_K2_s": {"300 K": 3.1, "600 K": 12, "900 K": 25}, "doping_at_that_power_factor_per_cm3": {"300 K": 5e+20, "600 K": 1e+21, "900 K": 1e+21}, "seebeck_coefficient_at_that_power_factor_microvolt_per_K": {"300 K": -27, "600 K": -45, "900 K": -66}, "overlap_of_these_bands_eV": 0.34}, "ground_state": {"method": "r²SCAN", "program": "dft", "energy_above_hull_meV_per_atom": 0, "magnetic_order": "none"}, "notes_on_the_results": {"notes": ["The bands are r²SCAN's, corrected by a fit to HSE06's own levels at 42 k-points. Near the edges the fit misses a point that is left out of it by about 6 meV, on average.", "The bands have an overlap of 0.34 eV, against an overlap of 0.32 eV in r²SCAN with spin–orbit coupling. A narrow gap or an overlap can change much with the method, and these results with it.", "Within 0.3 eV of their bottom, the conduction bands have minima at the zone-boundary point k = (0.5, 0, 0.5) (one valley, shared by 2 bands) and at a point near k = (0.03, 0, 0.38) (2 valleys, 0.23 eV higher). Here k is in the reciprocal axes of the conventional cell. Valleys with a barrier of under 15 meV between them count as one.", "If the real crystal has a gap, even HSE06 may leave it too narrow or closed, since the structure was relaxed without one, which can move the bonds that set it.", "The undoped crystal's own electrons and holes change the coefficient by 10 μV/K or more up to 10²⁰ per cm³ at 300 K, up to 10²⁰ at 600 K and up to 10²¹ at 900 K, and the second set's often at heavier doping and lower temperature too. Those values, of which some even have their sign reversed, hang on the overlap, and on giving electrons and holes the same relaxation time.", "The undoped values hang on the overlap, and the coefficient above all on the assumption that electrons and holes have the same relaxation time. At 300 K the two sets disagree even in its sign, so the bands alone don't settle it.", "The highest power factor is sought among the dopings of 10¹⁷ to 10²¹ per cm³ that give the coefficient the carriers' own sign, and leave the Fermi level within 0.5 eV of the overlap. At 600 and 900 K it is still rising at one of those limits. At 300, 600 and 900 K its coefficient is under 100 μV/K in size, so the carriers' own conduction of heat would leave a poor thermoelectric.", "The remaining notes are on the crystal's structure and ground state.", "Learned potentials relaxed some other structures of this formula and put them higher, and DFT didn't calculate them, so one may still be lower."]}, "run_times": {"this_property": ["r²SCAN+SOC single point with band energies, 13 runs (12 atoms, 280 k-points): from 32 s (bands at 64 k-points) to 55 s (bands at 63 k-points) on 16 vCPUs (AMD EPYC), summing to 9.7 min.", "Gaussian-process model of a hybrid's correction to the bands, 3 runs: 2 to 3 s each on 4 vCPUs (AMD EPYC), summing to 8 s.", "HSE06+SOC single point with band energies, 4 runs (12 atoms, 45 k-points, bands at 6 k-points, light settings): 1.7 to 2.2 min each on 32 vCPUs (AMD EPYC), summing to 7.3 min.", "HSE06+SOC single point with band energies (12 atoms, 45 k-points, bands at 6 k-points, light settings): 2.3 min on 32 vCPUs (AMD EPYC).", "r²SCAN+SOC single point with band energies, 2 runs (12 atoms, 280 k-points): 33 s (bands at 25 k-points) and 39 s (bands at 41 k-points) on 16 vCPUs (AMD EPYC).", "BoltzTraP2, band interpolation and Boltzmann transport (12 atoms, 10 bands, 667 irreducible k-points): 27 s on 4 vCPUs (AMD EPYC).", "BoltzTraP2, band interpolation and search for valleys (12 atoms, 10 bands, 667 irreducible k-points): 22 s on 4 vCPUs (AMD EPYC).", "Together these used 8.1 vCPU-hours."]}}